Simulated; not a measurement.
{"formula": "MgSiO3", "space_group": "Pbca", "property": "doping limits", "method": {"name": "r²SCAN supercells of the charged native defects, at one k-point, corrected for their size, and set against HSE06's band edges", "program": "VASP 6.6.1, with our DFT code for the band edges and the permittivity, and pydefect 0.10.1 for the correction", "known_error": "Where two crystals' limits differed by 0.75 eV or more, the one with the lower value had reached the higher measured carrier density in 26 of 26 p-type pairs, mostly against three oxides, and 36 of 47 n-type ones, and in wide gaps the limits can be too hopeful by 0.7 eV or more."}, "notes": ["The limits are from vacancies of Mg, Si and O; interstitial Mg, Si and O; the antisites O on Mg, O on Si, Mg on O, Si on O, Si on Mg and Mg on Si. Of the sites of O, only three were calculated. Net charges are in brackets, with any spin. With its electrons paired, each is taken at its usual charges, or, if it has none, at growing charges of both signs, up to one that is too great for it, and beyond 4 only as far as its ions' full charges lead. Unpaired electrons are tried where one of those states has a level for them. A listed state needn't be the defect's stable one anywhere in the gap, and at a high charge may include carriers that the host traps beside it. The supercell has 160 atoms, and its images lie 10.2 Å apart. There, at one mean-value k-point, away from Γ, VASP relaxed 128 defect structures with PBEsol, and then, with r²SCAN, each defect's best at each charge that it held. A relaxation stops, often at its first step in the second functional, once it is predicted to gain under 4 meV more in the first or 8 meV in the second, and that gain is counted. One that runs out of steps may have up to 50 meV left. The size correction (after Kumagai and Oba) uses a static permittivity of 6.5 to 7.3 by axis.", "A limit is the Fermi level at which the first of these native defects costs nothing, and says nothing of whether a dopant dissolves or is shallow.", "Aligned by the mean electrostatic potential, HSE06's valence-band top lies 0.87 eV below r²SCAN's, and its conduction-band bottom 0.22 eV above r²SCAN's, whose gap is 5.67 eV with the supercell's settings. HSE06 can make a gap this wide too narrow, and both limits too hopeful. In our tests the limits were up to 0.7 eV too hopeful in main-group oxides and nitrides, and the gaps fell shortest in salts, while those of titanates and a tantalate were about right. The chemical potentials are bounded by the crystal's competing phases, calculated in our DFT code with r²SCAN at 0 K, and by O₂ at 1000 K and 1 bar, with free energies from CODATA and the NIST-JANAF tables. Any lower form of its own formula is ignored.", "The remaining notes are on the crystal's structure and ground state.", "The gap in r²SCAN is typically 20 to 30% too narrow, by our tests."], "caution": "Some of these results are doubtful; see the notes after them.", "values": {"host_band_gap_eV": 6.76, "p_type_limit_above_valence_band_eV": null, "n_type_limit_below_conduction_band_eV": null, "growth_for_these_limits": "the best for each doping"}, "structure": {"cell": {"a": 5.174, "b": 18.238, "c": 8.811}, "sites": [["Mg", "8c", 0.1359, 0.1241, 0.1543], ["Mg", "8c", 0.143, 0.1232, 0.5128], ["Si", "8c", 0.0497, 0.7284, 0.6582], ["Si", "8c", 0.2004, 0.0265, 0.8373], ["O", "8c", 0.0327, 0.6833, 0.1596], ["O", "8c", 0.0412, 0.6889, 0.4973], ["O", "8c", 0.1062, 0.5525, 0.6939], ["O", "8c", 0.1674, 0.1969, 0.7213], ["O", "8c", 0.1882, 0.5674, 0.9827], ["O", "8c", 0.1987, 0.5623, 0.3402]], "relaxed_in": "r²SCAN", "starting_structure": "a measured one from the Crystallography Open Database"}, "ground_state": {"method": "r²SCAN", "program": "our DFT code", "energy_above_hull_meV_per_atom": 0, "magnetic_order": "none"}, "notes_on_the_results": {"notes": ["p-type limit: not settled, since a calculation gave no energy for interstitial Si (4+) and Si on Mg (2+), which might pin first. The structures that did settle put it at 0.96 eV or more, counted from the valence-band top into the gap. With the Fermi level at that value, interstitial Mg (2+) costs nothing. This is with chemical potentials, counted from the elements at 0 K, of −5.18 eV for Mg, −6.86 eV for Si and −1.10 eV for O, in equilibrium with O₂ gas at 1000 K and 1 bar and solid SiO₂ from the Materials Project.", "In that growth, with the Fermi level at the valence-band top, the formation energies, in the order in which the donors would pin it, are −1.93 eV for interstitial Mg (2+), −1.72 eV for the O vacancy (2+), −2.92 eV for Mg on O (4+), −0.08 eV for Si on O (6+), 1.45 eV for Si on O (5+, spin 1/2), 1.13 eV for Mg on O (3+, spin 1/2), 2.29 eV for Si on O (4+), 3.16 eV for Mg on O (2+), 5.66 eV for Si on O (3+, spin 1/2), 8.43 eV for Si on O (2+), 4.58 eV for interstitial Mg (+, spin 1/2), 4.63 eV for the O vacancy (+, spin 1/2), 5.88 eV for O on Mg (+, spin 1/2), 6.21 eV for O on Si (+, spin 1/2), 8.27 eV for Mg on O (+, spin 1/2) and 12.57 eV for Si on O (+, spin 1/2). Interstitial Mg (2+) has 6 O at 2.05 to 2.13 Å, and one Mg atom has moved 0.8 Å away from it.", "n-type limit: not settled, since a calculation gave no energy for the Si vacancy (4−) and interstitial O (2−), which might pin first. The structures that did settle put it at 0.92 eV or more, counted from the conduction-band bottom into the gap. With the Fermi level at that value, the Mg vacancy (2−) costs nothing. This is with chemical potentials, counted from the elements at 0 K, of −1.65 eV for Mg, 0.00 eV for Si and −4.56 eV for O, in equilibrium with elemental Si and solid Mg₂SiO₄ from the Materials Project.", "In that growth, with the Fermi level at the conduction-band bottom, the formation energies, in the order in which the acceptors would pin it, are −1.84 eV for the Mg vacancy (2−), −1.20 eV for Mg on Si (2−), −0.54 eV for O on Mg (4−), 3.61 eV for O on Si (6−), 1.92 eV for O on Mg (3−, spin 1/2), 2.51 eV for Si on O (2−), 6.66 eV for O on Si (4−), 4.64 eV for O on Mg (2−), 2.56 eV for Mg on Si (−, spin 1/2), 5.37 eV for Mg on O (2−), 8.41 eV for O on Si (3−, spin 1/2), 2.87 eV for the Mg vacancy (−, spin 1/2), 3.73 eV for Si on O (−, spin 1/2), 10.13 eV for O on Si (2−), 5.98 eV for Mg on O (−, spin 1/2), 8.77 eV for O on Mg (−, spin 1/2) and 13.02 eV for O on Si (−, spin 1/2). For a lower form of O on Si (6−) and O on Si (5−) there is only a rough estimate from PBEsol, by which each would pin the Fermi level later. Around the Mg vacancy (2−), its 6 nearest O (at first 1.99 to 2.43 Å away) move by 0.1 to 0.3 Å outwards.", "O on Mg (2+), O on Si (2+) and Si on O (7+) are left out, since each doesn't hold that charge here, and takes electrons from the valence band or from distant atoms. Mg on O (4−), Mg on O (3−), Si on O (4−) and Si on O (3−) are left out, since each doesn't hold that charge here, and gives electrons to the conduction band or to distant atoms. Whether a defect holds a charge was tested only in PBEsol or r²SCAN, so a state that is left out might be held with the Fermi level between r²SCAN's band edge and HSE06's. One of the runs for each of O on Si (2+), Si on O (6+), O on Mg (4−), O on Si (2−) and O on Si (4−) gave no usable energy, so a cheaper form may have been missed. A hole or an electron in a wide orbital that is made of a band's own states is taken to move with that band's edge from r²SCAN to HSE06. The formation energies above include that change, which is 0.22 eV for the O vacancy (+, spin 1/2) and 0.22 eV for interstitial Mg (+, spin 1/2).", "Another form of this crystal is 1 meV per atom lower, so this one may be unstable to a distortion that this supercell can't hold."]}, "run_times": {"this_property": ["Our DFT code, r²SCAN single point (80 atoms, 12 k-points): 13 s on 16 vCPUs (AMD EPYC).", "Our DFT code, HSE06 single point (80 atoms, 8 k-points): 2.8 min on 32 vCPUs (AMD EPYC).", "Our DFT code, r²SCAN single point with band energies (80 atoms, 24 k-points, bands at 4 k-points): 19 s on 16 vCPUs (AMD EPYC).", "Our DFT code, r²SCAN DFPT Γ-point phonons, permittivity and Born charges with their ground state (80 atoms, 12 k-points, further k-points of its own for the field's response): 6.1 min on 16 vCPUs (AMD EPYC).", "pydefect, finite-size charge corrections, 150 runs: 2 to 5 s each on 4 vCPUs, summing to 6.7 min.", "Our DFT code, r²SCAN DFPT permittivity and Born charges with their ground state (80 atoms, 12 k-points, further k-points of its own for the field's response): 81 s on 16 vCPUs (AMD EPYC).", "Our DFT code, RPA@r²SCAN dielectric matrix at one q-point with its ground state (80 atoms, 2 k-points, 3,469 empty bands, 100 eV screening cutoff): 6.7 min on 16 vCPUs (AMD EPYC).", "Our DFT code, DD-RSH-CAM single point (80 atoms, 8 k-points): 3.1 min on 32 vCPUs (AMD EPYC).", "Its runs, timed or not, include those on the perfect crystal, and any on an element, but not those behind its hull of competing phases."]}}